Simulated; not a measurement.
{"formula": "Li3CrO4", "space_group": "Pc", "property": "refractive index and optical absorption", "method": {"name": "r²SCAN+U by independent particles, moved to HSE06's gap, without excitons, local fields, phonons or spin–orbit coupling", "program": "dft", "known_error": "We have no test on magnets, and in our tests on 54 other crystals with direct gaps over 1.2 eV, it missed the refractive index measured below the gap by 3% on average."}, "notes": ["HSE06 can hold up moments and open a false gap in a compound that is really a metal, as many with one d electron or a mixed valence are.", "The onsets share the error of HSE06's gap. In our tests on 44 magnetic insulators of 3d metals, HSE06 missed the measured gap, mostly an edge of absorption, by 0.7 eV on average, and was usually too wide.", "Coordinates of k are in the reciprocal axes of the conventional cell.", "The remaining notes are on the crystal's structure and ground state.", "r²SCAN+U can choose the wrong magnetic order, or give one to a crystal that really has none.", "With a U, an order of the d orbitals can distort a crystal far more than it really does."], "caution": "Some of these results are doubtful; see the notes after them.", "structure": {"cell": {"a": 4.921, "b": 5.381, "c": 7.972, "beta": 128.1}, "sites": [["Li", "2a", 0, 0.1614, 0], ["Li", "2a", 0.2536, 0.3348, 0.7513], ["Li", "2a", 0.7453, 0.3312, 0.2461], ["Cr", "2a", 0.508, 0.1704, 0.4992], ["O", "2a", 0.1706, 0.3139, 0.2735], ["O", "2a", 0.395, 0.1298, 0.9951], ["O", "2a", 0.6288, 0.3188, 0.7242], ["O", "2a", 0.8549, 0.1785, 0.5006]], "relaxed_in": "r²SCAN+U (U = 1 eV on Cr)", "starting_structure": "a calculated one from the Materials Project"}, "values": {"refractive_index_at_long_wavelengths": 1.87, "electronic_permittivity": 3.51, "refractive_index_at_589_nm": 1.95, "refractive_index_at_589_nm_by_polarisation": {"along a": 1.94, "along b": 1.95, "perpendicular to the ab plane": 1.96}, "birefringence_at_long_wavelengths": 0.014, "birefringence_at_589_nm": 0.027, "abbe_number": null, "onset_of_direct_absorption_at_1_per_μm_eV": 2.52, "onset_above_band_gap_eV": 0.14, "onset_of_direct_absorption_at_10_per_μm_eV": 2.64, "direct_absorption_at_589_nm_per_μm": 0, "efficiency_of_an_ideal_solar_cell_0.5_μm_thick_by_direct_absorption_percent": 5.8}, "ground_state": {"method": "r²SCAN+U", "program": "dft", "energy_above_hull_meV_per_atom": 0, "magnetic_order": "ferromagnetic"}, "notes_on_the_results": {"notes": ["Every transition is moved up by 1.83 eV, which makes the least direct gap 2.52 eV, as in HSE06. The band gap in HSE06 is 2.38 eV, and without phonons nothing is absorbed between the two.", "The transition across r²SCAN+U's least direct gap, at the zone-boundary point k = (0.5, 0, 0), is forbidden or nearly so: its Kane energy 2|p|²/m is under 0.01 eV. No transition at that point up to 3.0 eV higher has a mean Kane energy of 1 eV.", "The polarisations' onsets lie close together: their spread, from where one reaches 1 per μm to where all do, is 0.02 eV.", "Up to 10 eV, the mean ε₂, smoothed by 0.1 eV, has 6 peaks, of which the lowest in energy and the most prominent are 1.1 at 2.7 eV, 2.3 at 5.2 eV, 2.4 at 6.0 eV and 5.4 at 8.5 eV.", "The mean index rises by 0.2538 from 656 to 486 nm, for an Abbe number of 3.7, which doesn't count, since the crystal absorbs at or near those wavelengths.", "Sunlight (AM1.5G) offers 7.8 mA/cm² above the band gap of 2.38 eV, of which a film 500 nm thick on a mirror, with no reflection at its front, absorbs 3.1 by direct transitions. With only the radiative loss of a perfect absorber with that gap, a film's efficiency would be 5.8%. That is as uncertain as the absorption near the edge.", "The shift exceeds the gap that it corrects, so the strength of the absorption near the edge is uncertain. Where that absorption is strong, the index is uncertain too, even at long wavelengths. In a magnet one shift for all transitions is crude, and those within an ion's own shell, which colour many such crystals, are missing.", "The remaining notes are on the crystal's structure and ground state.", "The crystal's structure is within 0.1 Å of space group Pmn2_1.", "The crystal's relaxation began in space group Pmn2_1 with 16 atoms in the primitive cell, and didn't keep that symmetry.", "In our tests on oxides of tetravalent or pentavalent Cr, so narrow a gap in r²SCAN with a U was typically a quarter of HSE06's. So it may be several times too narrow, though the only one that we could set against measurement was too wide."]}, "run_times": {"this_property": ["HSE06 single point with band energies (16 atoms, 54 k-points, bands at 8 k-points, spin-polarised): 73 s on 16 vCPUs (AMD EPYC).", "r²SCAN+U single point with independent-particle optics (16 atoms, 240 k-points, 120-point k-mesh for the optics, 99 bands, k·p interpolation between the k-points, spin-polarised): 76 s on 16 vCPUs (Intel Xeon).", "r²SCAN+U single point with independent-particle optics (16 atoms, 240 k-points, 1 k-point for the optics, 30 empty bands, spin-polarised): 99 s on 16 vCPUs (Intel Xeon).", "Together these used 66 vCPU-minutes."]}}